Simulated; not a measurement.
{"formula": "Au2Sn", "space_group": "I4/mmm", "property": "optical response and colour of a metal", "method": {"name": "r²SCAN", "program": "dft", "known_error": "In our tests on 21 metals, its reflectance near 633 nm missed the measured one by 4 percentage points in the median, but by 19 to 28 in copper, TiN and AuAl₂, and in an earlier test by 38 in VN."}, "notes": ["The spectrum is that of independent particles, without local fields or spin–orbit coupling. The free electrons' damping isn't calculated, but taken as 0.1 eV. The transitions between bands are smeared by 0.1 eV, and their lifetimes, which would smooth peaks and dips, are left out.", "A reflectance is a flat surface's at normal incidence, and the colour is that of its mirror reflection in daylight. They and ε are means over polarisations. The film is free-standing and has that mean ε, and the sunlight is AM1.5G. The sphere is far smaller than the wavelength, and a value for a range is a mean over photon energy.", "r²SCAN puts the filled d bands of Au too high, so any transitions from them begin too low, in a true metal by some tenths of an eV.", "The lowest plasmon is taken as the first energy at which ε₁ rises through zero with an ε₂ under 2, or under 5 if that zero is sharp. The strongest peak of energy loss can lie far higher. Over 8 eV ε₁ often grazes zero, so the plasmon can be many eV wide, and another zero could have counted. Its energy hasn't been tested against measurement."], "structure": {"cell": {"a": 3.805, "c": 8.333}, "sites": [["Au", "4e", 0, 0, 0.3325], ["Sn", "2a", 0, 0, 0]], "relaxed_in": "r²SCAN", "starting_structure": "a calculated one from the Alexandria database"}, "values": {"unscreened_plasma_energy_of_free_electrons_eV": 7.55, "least_unscreened_plasma_energy_over_polarisations_eV": 6.47, "polarisation_of_plasmon_and_onset": "across c", "lowest_plasmon_eV": 10.06, "interband_onset_eV": null, "reflectance_percent": {"450 nm": 66, "550 nm": 69, "633 nm": 71, "650 nm": 71}, "permittivity_at_633_nm": {"ε1": -14, "ε2": 22}, "interband_ε2": {"0.5 eV": 35, "0.75 eV": 30, "1 eV": 32, "1.25 eV": 38, "1.5 eV": 30, "2 eV": 21, "3 eV": 12, "5 eV": 4.7}, "plasmonic_quality_−ε1/ε2_at_633_nm": 0.63, "colour_CIELAB": {"L*": 87, "a*": 0, "b*": 3, "C*": 3}, "sunlight_absorbed_by_an_opaque_piece_percent": 26, "daylight_through_a_10_nm_film_percent": 19, "width_of_hyperbolic_range_eV": 0.0, "absorption_of_a_small_sphere_in_water_um2_per_um3": {"400 to 700 nm": 14, "700 to 1350 nm": 3.0}, "mean_interband_ε2_from_800_to_2500_nm": 33}, "ground_state": {"method": "r²SCAN", "program": "dft", "energy_above_hull_meV_per_atom": 46, "magnetic_order": "none"}, "notes_on_the_results": {"notes": ["The free electrons' plasma energy is 7.55 eV (8.0 across c and 6.5 along c). The plasmon is given for light polarised across c, where the crystal conducts best. With the transitions between bands, the lowest plasmon lies at 10.06 eV, where that polarisation's ε₁ rises through zero and ε₂, with the free electrons' part, is 1.7.", "Up to 8 eV, the mean ε₂ of the transitions between bands has a local peak of 38 at 1.2 eV. For light polarised across c, the ε₂ of the transitions between bands is already over 1 at 0.3 eV, the lowest energy that is looked at, so no onset is given. A clear window, in which it stays under 1 just above the plasmon, is looked for only where the plasmon lies under 5 eV.", "At 633 nm, depending on the polarisation, it reflects 73% across c and 65% along c, a contrast of 8 points.", "The absorption of a small sphere of it in water has no strong, clear peak between 0.5 and 5 eV, but rises to 109 μm² per μm³ by 5 eV. The sphere's plasmon needs ε₁ near −3.5 and a small ε₂.", "From 1.08 eV to 1.21 eV, ε₁ is negative for one polarisation and positive for another. But to count as hyperbolic it has to be larger in size than ε₂ in both, and no such range is 0.05 eV wide. Within that stretch it comes nearest at 1.15 eV, where ε is −35 + 37i across c and 1.3 + 44i along c.", "The remaining notes are on the crystal's structure and ground state.", "Another structure of this formula, one from Alexandria in space group Pnma, lies 26 meV per atom below the crystal."]}, "run_times": {"this_property": ["r²SCAN single point with independent-particle optics (3 atoms, 972 k-points, 486-point k-mesh for the optics, 46 bands, k·p interpolation between the k-points): 22 s on 4 vCPUs (AMD EPYC)."]}}